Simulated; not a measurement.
{"film": "amorphous In–Ga–Zn oxide (In:Ga:Zn = 2:1:2)", "defect": "none", "method": "Plane-wave PAW DFT in VASP 6.6.1, with the potentials In_d, Ga_d_GW, Zn, O and H, at 450 eV, in a periodic amorphous cell of about 72 metal atoms, made self-consistent at the one k-point (¼, ¼, ¼). Each run begins with a rough one in PBEsol, which in a charged cell gives a BRMIX warning, as it starts from neutral atoms. Every run is a single point at a structure that r²SCAN relaxed in our DFT code, in a cell that a learned potential had quenched. r²SCAN and LAK are meta-GGAs, and HSE06 is a screened hybrid. A shift is a core electron's binding energy, as XPS sees it, less its element's mean in the perfect cell. An initial-state shift has no hole, and is that of the depth of r²SCAN's 1s level, for the metals too. A shift with the hole comes from the cost in total energy of taking an electron from one atom's O 1s, In 3d, Ga 2p or Zn 2p shell and out of the cell, while the valence electrons relax, without spin, and the atoms and the other core electrons are held. That cost less the 1s level's depth is set against its mean over eight O, or two atoms of that metal, drawn at random from the perfect cell, and the difference is added to the initial-state shift. So a cell's drawn atoms of one element have the same mean shift in every method, and the methods' agreement on the metals is partly by construction. The crystals were relaxed in r²SCAN in VASP, and then run likewise. In, Ga and Zn count as bonded to O within 2.65, 2.35 and 2.5 Å, and to H within 2.45, 2.2 and 2.25, and H to O within 1.3.", "film's_making": "The film is modelled by 7 cubic, periodic and stoichiometric cells of 161 atoms, with no surface and no hydrogen of their own. A learned potential cooled each from a melt, at 10 K/ps from 1,900 to 700 K, at no pressure. 1 more of this film's cells was dropped for beginning to crystallise. r²SCAN relaxed the cells to zero pressure, though a cube keeps a shear stress of about 1 GPa, and aged them: it put a vacancy (neutral, and +2) or a proton at each O, or a hydride beside each metal atom, relaxed, undid that and relaxed again, and kept any form that was over 0.04 eV lower with no O–O or metal–metal bond. A wider search can still find lower ones. A sputtered or ALD film isn't made so, and its structure may differ.", "known_errors": "An initial-state shift can have the wrong sign beside a defect: in our first 450 or so defects, r²SCAN's hole added 0.4 to 1.0 eV at a hydroxyl, and took 0.3 to 1.0 eV from a metal with trapped electrons, 0.2 ± 0.1 from a hydride's metal and 0.1 ± 0.2 from an O beside a vacancy. Beside a charged defect that was alone, with no free carriers, the shifts would be roughly 0.2 eV higher for each positive charge and lower for each negative one, which can be 100% of them, and that isn't added. The few drawn atoms leave the zero of the shifts with a hole unsure by about 0.04 eV, or 8% of a shift of 0.5 eV. In five defects' cells, a cutoff of 600 eV or four k-points moved r²SCAN's shifts by at most 0.01 eV, or 2% of their mean size. Between gases, such shifts were within about 5% of those of PySCF with all electrons, though each metal had only two or three gases. No larger cell was tried, and no second code has repeated a film.", "lab_check": "Against hydroxyls' measured O 1s shifts in eight crystalline hydroxides and oxyhydroxides, r²SCAN's were 14% (0.16 eV) off on average, mostly too small, which passes our bar of 25%. LAK's and HSE06's were 12% off. In amorphous InGaZnO₄, ZnGa₂O₄ and ZnAl₂O₄, seven separations of O 1s from a metal's line, less the same in that metal's own oxide, were 92% (0.23 eV) off in r²SCAN, which misses that bar, though the sources themselves scatter by 0.1 to 0.3 eV. The shifts of metal–metal bonds in GaSe and InSe had the right sign and were 33% too small, but are too few for a test. No shift at a vacancy or a hydride was checked.", "series": "XPS shifts: perfect cells of amorphous In–Ga–Zn oxide (In:Ga:Zn = 2:1:2)", "cell": {"name": "cell 5", "atoms": "In28 Ga14 Zn28 O91", "side_Å": 12.76, "film's_density_g/cm³": 6.03}, "atoms": [{"line": "In 3d of atom 22", "neighbours": "O at 2.10, 2.15, 2.17, 2.20, 2.23 and 2.24 Å; nearest metal Zn at 3.04 Å", "initial-state_shift_in_r²SCAN_eV": -0.2, "shift_with_the_hole_eV": {"r²SCAN": -0.15, "LAK": -0.15, "HSE06": -0.2}}, {"line": "In 3d of atom 23", "neighbours": "O at 2.04, 2.09, 2.09 and 2.10 Å; nearest metal Zn at 3.18 Å", "initial-state_shift_in_r²SCAN_eV": 0.5, "shift_with_the_hole_eV": {"r²SCAN": 0.46, "LAK": 0.46, "HSE06": 0.51}}, {"line": "Ga 2p of atom 29", "neighbours": "O at 1.86, 1.88, 1.90, 1.98 and 2.33 Å; nearest metal Zn at 2.85 Å", "initial-state_shift_in_r²SCAN_eV": -0.11, "shift_with_the_hole_eV": {"r²SCAN": -0.14, "LAK": -0.13, "HSE06": -0.15}}, {"line": "Ga 2p of atom 39", "neighbours": "O at 1.84, 1.86, 1.87 and 1.89 Å; nearest metal In at 2.96 Å", "initial-state_shift_in_r²SCAN_eV": -0.06, "shift_with_the_hole_eV": {"r²SCAN": -0.02, "LAK": -0.04, "HSE06": -0.02}}, {"line": "Zn 2p of atom 51", "neighbours": "O at 1.90, 1.95, 2.04 and 2.10 Å; nearest metal Zn at 3.03 Å", "initial-state_shift_in_r²SCAN_eV": 0.18, "shift_with_the_hole_eV": {"r²SCAN": 0.23, "LAK": 0.23, "HSE06": 0.23}}, {"line": "Zn 2p of atom 66", "neighbours": "O at 1.87, 1.94, 1.99 and 2.23 Å; nearest metal Zn at 2.62 Å", "initial-state_shift_in_r²SCAN_eV": 0.32, "shift_with_the_hole_eV": {"r²SCAN": 0.27, "LAK": 0.27, "HSE06": 0.27}}, {"line": "O 1s of atom 87", "neighbours_(and_how_many_O_each_metal_has)": "Zn at 2.09 Å (4 O), In at 2.22 Å (5 O), In at 2.23 Å (5 O), In at 2.34 Å (7 O)", "initial-state_shift_in_r²SCAN_eV": 0.27, "shift_with_the_hole_eV": {"r²SCAN": -0.05, "LAK": 0.0, "HSE06": -0.03}}, {"line": "O 1s of atom 93", "neighbours_(and_how_many_O_each_metal_has)": "Ga at 1.83 Å (4 O), Ga at 1.93 Å (5 O), In at 2.30 Å (5 O), In at 2.58 Å (7 O)", "initial-state_shift_in_r²SCAN_eV": 0.23, "shift_with_the_hole_eV": {"r²SCAN": 0.37, "LAK": 0.41, "HSE06": 0.39}}, {"line": "O 1s of atom 94", "neighbours_(and_how_many_O_each_metal_has)": "Zn at 1.94 Å (4 O), Zn at 1.95 Å (5 O), Zn at 1.96 Å (4 O), Zn at 2.02 Å (4 O)", "initial-state_shift_in_r²SCAN_eV": 0.16, "shift_with_the_hole_eV": {"r²SCAN": 0.24, "LAK": 0.2, "HSE06": 0.21}}, {"line": "O 1s of atom 103", "neighbours_(and_how_many_O_each_metal_has)": "Ga at 1.87 Å (4 O), Zn at 2.04 Å (4 O), In at 2.14 Å (5 O), In at 2.38 Å (6 O)", "initial-state_shift_in_r²SCAN_eV": 0.68, "shift_with_the_hole_eV": {"r²SCAN": 0.72, "LAK": 0.76, "HSE06": 0.76}}, {"line": "O 1s of atom 132", "neighbours_(and_how_many_O_each_metal_has)": "Zn at 1.96 Å (4 O), Zn at 2.09 Å (4 O), In at 2.18 Å (5 O), In at 2.20 Å (5 O)", "initial-state_shift_in_r²SCAN_eV": -0.1, "shift_with_the_hole_eV": {"r²SCAN": -0.2, "LAK": -0.21, "HSE06": -0.2}}, {"line": "O 1s of atom 141", "neighbours_(and_how_many_O_each_metal_has)": "Zn at 2.04 Å (5 O), Zn at 2.04 Å (5 O), In at 2.11 Å (5 O), In at 2.13 Å (6 O)", "initial-state_shift_in_r²SCAN_eV": -0.05, "shift_with_the_hole_eV": {"r²SCAN": -0.1, "LAK": -0.12, "HSE06": -0.1}}, {"line": "O 1s of atom 146", "neighbours_(and_how_many_O_each_metal_has)": "Ga at 1.86 Å (5 O), Zn at 2.01 Å (4 O), In at 2.08 Å (5 O)", "initial-state_shift_in_r²SCAN_eV": -0.25, "shift_with_the_hole_eV": {"r²SCAN": -0.17, "LAK": -0.15, "HSE06": -0.17}}, {"line": "O 1s of atom 155", "neighbours_(and_how_many_O_each_metal_has)": "Zn at 1.92 Å (4 O), Zn at 1.95 Å (4 O), Zn at 1.96 Å (4 O), In at 2.13 Å (5 O)", "initial-state_shift_in_r²SCAN_eV": -0.43, "shift_with_the_hole_eV": {"r²SCAN": -0.31, "LAK": -0.36, "HSE06": -0.35}}], "initial-state_shifts_of_all_its_atoms_in_r²SCAN_eV": {"In": {"atoms": 28, "standard_deviation": 0.32, "least": -0.65, "most": 0.59, "mean_by_neighbours,_where_three_or_more_have_them": {"the 17 with 5 O": 0.1, "the 9 with 6 O": -0.23}}, "Ga": {"atoms": 14, "standard_deviation": 0.27, "least": -0.62, "most": 0.46, "mean_by_neighbours,_where_three_or_more_have_them": {"the 11 with 4 O": 0.03, "the 3 with 5 O": -0.12}}, "Zn": {"atoms": 28, "standard_deviation": 0.28, "least": -0.55, "most": 0.62, "mean_by_neighbours,_where_three_or_more_have_them": {"the 23 with 4 O": 0.07, "the 5 with 5 O": -0.34}}, "O": {"atoms": 91, "standard_deviation": 0.38, "least": -0.89, "most": 1.16, "mean_by_neighbours,_where_three_or_more_have_them": {"the 3 with Ga2Zn": 0.23, "the 3 with GaZn2": 0.0, "the 3 with GaZn3": 0.07, "the 7 with In2Ga": -0.12, "the 7 with In2GaZn": -0.08, "the 6 with In2Zn": -0.42, "the 13 with In2Zn2": -0.03, "the 4 with In3": -0.35, "the 7 with In3Zn": 0.06, "the 3 with In4": 0.12, "the 4 with InGa2": 0.32, "the 9 with InGaZn": -0.1, "the 8 with InGaZn2": 0.21, "the 6 with InZn3": -0.08}}}, "mean_binding_energy_of_O_1s_less_a_metal_line's,_less_the_same_in_its_crystalline_oxide_eV": {"In 3d, against In₂O₃": {"r²SCAN": 0.08, "LAK": 0.08, "HSE06": 0.02}, "Ga 2p, against β-Ga₂O₃": {"r²SCAN": -0.36, "LAK": -0.35, "HSE06": -0.37}, "Zn 2p, against ZnO": {"r²SCAN": -0.38, "LAK": -0.39, "HSE06": -0.36}}, "mean_seconds_for_one_hole_on_16_vCPUs,_with_the_last_two_starting_from_r²SCAN's_orbitals": {"the start in PBEsol": 246, "r²SCAN": 428, "LAK": 565, "HSE06": 2649}, "run_times": ["r²SCAN ground state, with core levels and field gradients, in VASP (161 atoms): 564 s on 16 vCPUs (AMD EPYC).", "single points with a core hole in r²SCAN, then LAK, then HSE06, in VASP, 14 runs (161 atoms): 3,172 to 6,850 s each on 16 vCPUs (AMD EPYC, Intel Xeon).", "LAK ground state, with core levels and field gradients, in VASP (161 atoms): 592 s on 16 vCPUs (Intel Xeon).", "HSE06 ground state, with core levels and field gradients, in VASP (161 atoms): 3,333 s on 16 vCPUs (AMD EPYC)."]}